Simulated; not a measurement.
{"formula": "MoO3", "space_group": "P2_1/m", "property": "point defect", "of": {"defect": "Sb on Mo's site"}, "method": {"name": "r²SCAN+rVV10 supercell at one k-point, searched from several starting structures in PBEsol, corrected for its size, and set against HSE06's band edges, with the energies of the states that are stable or nearly so from a larger supercell of 144 atoms", "program": "VASP 6.6.1, with our DFT code for the band edges and the permittivity, and pydefect 0.10.1 for the correction", "known_error": "Twenty-four acceptors' levels were 0.26 eV from measured ones on average, and mostly too deep; formation energies were 0.5 eV off for Schottky and Frenkel pairs, nearly all in halides, and a like calculation of neutral oxygen vacancies was 0.8 eV off; those tests had no larger supercell, with which 21 acceptors' error fell from 0.22 to 0.16 eV."}, "notes": ["Charges from +3 to −1 were calculated, in a supercell of 72 atoms whose images lie 9.6 Å apart. There, at one mean-value k-point, away from Γ, VASP relaxed 29 defect structures with PBEsol, and then, with r²SCAN+rVV10, the best at each charge that the defect held. A relaxation stops, often at its first step in the second functional, once it is predicted to gain under 4 meV more in the first or 8 meV in the second, and that gain is counted. One that runs out of steps may have up to 50 meV left. The size correction (after Kumagai and Oba) uses a static permittivity of 6 to 29 by axis.", "The remaining notes are on the crystal's structure and ground state.", "The gap in r²SCAN+rVV10 is typically 20 to 30% too narrow, by our tests."], "caution": "Some of these results are doubtful; see the notes after them.", "values": {"host_band_gap_eV": 3.29, "stable_charges": [3, 2, 1, 0, -1], "transition_levels": [{"charges": "+3/+2", "above_valence_band_eV": 0.04, "below_conduction_band_eV": 3.24}, {"charges": "+2/+1", "above_valence_band_eV": 1.08, "below_conduction_band_eV": 2.21}, {"charges": "+1/0", "above_valence_band_eV": 1.09, "below_conduction_band_eV": 2.19}, {"charges": "0/-1", "above_valence_band_eV": 2.06, "below_conduction_band_eV": 1.22}], "formation_energy_with_fermi_level_at_valence_band_top_eV": {"+3": 0.16, "+2": 0.21, "+1": 1.29, "0": 2.38, "-1": 4.44}, "formation_energy_with_fermi_level_in_mid_gap_eV": 2.38, "growth_for_these_energies": {"chemical_potentials_from_elements_at_0_K_eV": {"Sb": -3.21, "Mo": -5.86}, "in_equilibrium_with": ["solid Mo₉O₂₆ from the Materials Project", "solid Sb₂O₅"]}, "unpaired_electrons": {"+3": 0, "+2": 1, "+1": 0, "0": 1, "-1": 0}, "capture_of_a_carrier": {"charge_before": -1, "captures": "hole", "zero_phonon_line_eV": 2.06, "relaxation_energy_eV": 0.92, "mean_phonon_energy_meV": 65, "huang_rhys_factor": 14.2, "classical_barrier_to_nonradiative_capture_eV": 0.36, "emission_peak_if_radiative_eV": 1.15, "emission_width_at_300_K_eV": 0.62}}, "structure": {"cell": {"a": 3.906, "b": 3.677, "c": 7.076, "beta": 103.56}, "sites": [["Mo", "2e", 0.1672, 0.25, 0.2102], ["O", "2e", 0.2275, 0.25, 0.4517], ["O", "2e", 0.5961, 0.25, 0.1778], ["O", "2e", 0.9438, 0.25, 0.8674]], "relaxed_in": "r²SCAN+rVV10", "starting_structure": "a calculated one from the Materials Project"}, "ground_state": {"method": "r²SCAN+rVV10", "program": "our DFT code", "energy_above_hull_meV_per_atom": 24, "magnetic_order": "none"}, "notes_on_the_results": {"notes": ["Aligned by the mean electrostatic potential, HSE06's valence-band top lies 0.65 eV below r²SCAN+rVV10's, and its conduction-band bottom 0.30 eV above r²SCAN+rVV10's, whose gap is 2.33 eV with the supercell's settings. Unless it is said below, a deep level stays put while those edges move, so its depth changes by that edge's shift.", "With r²SCAN+rVV10, VASP also relaxed the states that are stable or nearly so in a larger supercell, of 144 atoms whose images lie 12.2 Å apart, and corrected them likewise. That changed their energies by −0.22 eV at +3, −0.24 eV at +2, −0.09 eV at +1, −0.03 eV at 0 and 0.00 eV at −1. The results include those changes, while the structures, the relaxation that follows a capture and any other state's energy are the first cell's. Counting from the valence-band top, the first cell alone gave (+3/+2) at 0.06 eV; (+2/+1) at 0.93 eV; (+1/0) at 1.04 eV; (0/−1) at 2.02 eV. A still larger cell might move (+2/+1) by up to as much again, either way.", "At a charge of −1, it has 5 O at 1.82 to 2.19 Å, where Mo had 5 O at 1.67 to 2.19 Å. At a charge of 0, with one unpaired electron and 83% of the atoms' spin on one O, it has 6 O at 1.92 to 2.09 Å, where Mo had 5 O at 1.67 to 2.19 Å. At a charge of +1, it has 6 O at 1.92 to 2.04 Å, where Mo had 4 O at 1.67 to 1.94 Å, and lies 0.5 Å off the site, and one O atom has moved 1.0 Å off its site. At a charge of +2, with one unpaired electron and 86% of the atoms' spin on two O, it has 6 O at 1.87 to 2.11 Å, where Mo had 4 O at 1.67 to 1.94 Å, and lies 0.6 Å off the site, and one O atom has moved 1.2 Å off its site. At a charge of +3, it has 6 O at 1.94 to 2.22 Å, where Mo had 5 O at 1.67 to 2.19 Å (of which 2 O are now 2.78 to 3.50 Å away), and lies 1.7 Å off the site, and one O atom has moved 1.4 Å off its site.", "By these energies the crystal can't form from O₂ at 1000 K and 1 bar (−1.10 eV for O), so the growth that needs the least of that gas is taken, whether or not it is the best.", "At a charge of −1 the defect can capture a hole from the valence-band top, which frees 2.06 eV. The atoms then move, by 3.3 amu^½ Å in mass-weighted distance, and give 0.92 eV to phonons, so the emission peaks at 1.15 eV. Of that relaxation, 0.23 eV is the correction for the cell's size, mostly for the ions' polarisation beyond it. The motion and its forces are only those within the cell. By the forces that set off that motion, the phonons' mean energy is 65 meV, and so the Huang–Rhys factor is 14. That makes the band 0.57 eV wide at half its height in the cold, and 0.62 eV at 300 K. The two states' parabolas cross 0.36 eV up, which is the classical barrier to capture without light. Any error in HSE06's gap passes into these energies. Stiff modes rule the phonons' mean energy, so the Huang–Rhys factor is a lower bound. The hole is taken from its band's edge, though by this method it first traps itself in this crystal, by 0.22 eV, which would lower the zero-phonon line by as much. In our tests in GaN, this method's emission peaks were 0.15 to 0.9 eV too low.", "That near the valence-band top, and at so high a charge, (+3/+2) may not lie in the gap at all, given the error of the correction for the cell's size.", "The level (+3/+2) lies inside r²SCAN's own valence band, and would leave the gap if it moved with that edge to HSE06's. By this method, the last hole at a charge of +3 is bound hardly more deeply, if at all, than one that traps itself in the perfect crystal, which gains 0.22 eV with its self-interaction avoided. So it may belong or pass to the host, and that charge may not be stable. The charge +1 is stable by only 0.01 eV, which is within this method's error, so it may not be stable at all. This Sb has no valence electron left to give once the defect's charge is −1, so at +1 and +3 the further holes are on the host's atoms, some of which may have formed a new bond. Only the nearest neighbours are listed, so longer bonds may be left out. In such a compound of Mo, HSE06's gap may be too wide as well as too narrow, and the levels' depths err with it. The edges' error also passes into the formation energies of charged states, and of those with a shallow or localised carrier.", "The remaining notes are on the crystal's structure and ground state.", "The crystal lies 24 meV per atom above another structure of this formula, in space group P2_1/c."]}, "run_times": {"this_property": ["Our DFT code, r²SCAN single point, 2 runs (8 atoms): 6 s (90 k-points) and 10 s (384 k-points) on 4 vCPUs (AMD EPYC).", "Our DFT code, r²SCAN single point with band energies, 4 runs (8 atoms): from 7 s (90 k-points, bands at 32 k-points) to 10 s (192 k-points, bands at 4 k-points) on 4 vCPUs (AMD EPYC), summing to 33 s.", "Our DFT code, HSE06 single point with band energies (8 atoms, 90 k-points, bands at 7 k-points): 35 s on 16 vCPUs (AMD EPYC).", "Our DFT code, r²SCAN DFPT Γ-point phonons, permittivity and Born charges with their ground state (8 atoms, 90 k-points, further k-points of its own for the field's response): 23 s on 4 vCPUs (Intel Xeon 6975P-C).", "pydefect, finite-size charge corrections, 35 runs: 2 to 3 s each on 4 vCPUs (AMD EPYC), summing to 78 s.", "Its runs, timed or not, include those on the perfect crystal, and any on an element, but not those behind its hull of competing phases."]}}